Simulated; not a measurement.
{"formula": "Ca2CuGa7", "space_group": "P-4m2", "property": "Bader charges", "method": {"name": "r²SCAN, with Bader's analysis of the density", "program": "our DFT code", "known_error": "In our tests on over 100 crystals, our DFT code's and VASP's mean charges of an element differed by 0.01 e in the median, and by about 0.3 e at most, in perchlorates, where our DFT code's match a calculation with all the electrons."}, "notes": ["Sites are numbered by element in the order of the structure's list, and are given only where an element's atoms differ by 0.05 e or more.", "A Bader charge is not an oxidation state: in a salt it's usually smaller, and in an alloy it also counts how the atoms share the space.", "Our own script averages the atoms' charges, and gives any maximum of the density on a bond between two like atoms of a non-metal or metalloid to those atoms.", "Electrons between the atoms, as in an electride, count as an atom's unless the density has a maximum there."], "caution": "The crystal's structure or ground state is in some doubt; see the notes after the results.", "values": {"mean_charges_e": {"Ca": 1.39, "Cu": -0.34, "Ga": -0.35}, "charges_of_unlike_sites_e": {"Ga1": -0.16, "Ga2": -0.17, "Ga3": -0.17, "Ga4": -0.51, "Ga5": -0.46}, "mean_basin_volumes_Å3": {"Ca": 14.4, "Cu": 17.3, "Ga": 20.5}}, "structure": {"cell": {"a": 4.177, "c": 10.853}, "sites": [["Ca", "2g", 0, 0.5, 0.2408], ["Cu", "1a", 0, 0, 0], ["Ga", "1b", 0.5, 0.5, 0], ["Ga", "1c", 0.5, 0.5, 0.5], ["Ga", "1d", 0, 0, 0.5], ["Ga", "2g", 0, 0.5, 0.642], ["Ga", "2g", 0, 0.5, 0.8701]], "relaxed_in": "r²SCAN", "starting_structure": "a calculated one from the Alexandria database"}, "ground_state": {"method": "r²SCAN", "program": "our DFT code", "energy_above_hull_meV_per_atom": 10, "magnetic_order": "none"}, "notes_on_the_results": {"notes": ["The remaining notes are on the crystal's structure and ground state.", "The crystal lies 10 meV per atom above another structure of this formula, one built by analogy with a form of Ca₂AuGa₇, in space group P4mm."]}, "run_times": {"this_property": ["Our DFT code, r²SCAN single point with Bader charges (10 atoms, 432 k-points): 39 s on 4 vCPUs (AMD EPYC)."]}}